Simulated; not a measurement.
{"material": "amorphous Zn₆₅In₂₂W₇Si₆ oxide", "family": "amorphous oxide semiconductors", "design": {"base": "Zn", "second": "Si", "second_percent": 6, "third": "In", "third_percent": 22, "fourth": "W", "fourth_percent": 7}, "nominal_atomic_percent": {"In": 9.52, "O": 56.71, "Si": 2.6, "W": 3.03, "Zn": 28.14}, "method": "One cell of this glass, which learned potentials quenched from the melt and DFT then relaxed. One cell's values scatter about the glass's. Springs kept the hot anions from pairing. So fast a quench leaves more disorder than a real glass has, and the composition may really crystallise or unmix. VASP then calculated the cells in r²SCAN+rVV10 at one k-point, without spin. A cell counts as relaxed if no force is over 0.15 eV/Å. A learned potential proposes how the ions follow a strain or a field, and directions in which it slides are pinned. That can leave one cell's modulus a fifth too high. The moduli are Voigt's averages, an upper bound. Neighbours are counted within 1.32 times the cation's usual distance to its three nearest anions, and their means are over the cations. The mean bond length averages each kind of bond's median. The formation energy is from the elements' crystals and molecules, whose runs had their own cutoff and k-meshes, with no correction. The electrons' responses are plain r²SCAN's. ε∞ is from our DFT code, by perturbation theory on a 3×3×3 mesh, with the cells as VASP had relaxed them. The ions' part of κ is VASP's, with Born charges from a finite field at one k-point. The spectrum is VASP's, of independent electrons on a 3×3×3 mesh, with the empty bands raised by HSE06's shift. Tauc's line is fitted where α is 30,000 to 200,000 per cm, and no gap is given where it ends well below the cells' lowest transitions. The index is at 633 nm, from our DFT code's ε∞, with that spectrum's dispersion.", "check_against_measurements": {"summary": "Against measurements on dense films and bulk glasses of oxides and oxynitrides, this method's mean error, and its root-mean-square error in a change, were: density 1% low and 5% (45 cases); Young's modulus 18% low and 21% (29 cases); index 1% high and 3% (34 cases); dielectric constant κ 3% low and 37% (76 cases); Tauc gap 13% low and 23% (31 cases, and 1 with no value). Over amorphous materials of all sorts, they were 1% high and 2% for 50 bond lengths, and 1% high and 13% for 53 coordination numbers. No formation energy or thermal conductivity was compared. Those cases had ε∞ from VASP's finite field at one k-point, so the index and κ with our DFT code's ε∞ haven't been compared with measurements.", "properties": {"density": {"bar": "met", "least_change_taken_as_resolved": "12%"}, "Young's modulus": {"bar": "missed, with an error in a change of 21% (23% among films), against a bar of 11% and 64% for predicting no change", "least_change_taken_as_resolved": "26%"}, "refractive index": {"bar": "missed, with an error in a change of 4.1% among films, against a bar of 3.5% and 19% for predicting no change", "least_change_taken_as_resolved": "7%"}, "dielectric constant κ": {"bar": "missed, with an error in a change of 37% (45% among films), against a bar of 15% and 90% for predicting no change", "least_change_taken_as_resolved": "57%"}, "mean bond length": {"bar": "missed, with an error in a change of 2.7% among films, against a bar of 2% and 22% for predicting no change", "least_change_taken_as_resolved": "4%"}, "mean coordination number": {"bar": "missed, with an error in a change of 13% (15% among films), against a bar of 10% and 69% for predicting no change", "least_change_taken_as_resolved": "17%"}}}, "atoms_in_the_cell": {"In": 10, "O": 59, "Si": 3, "W": 3, "Zn": 29}, "density_g_per_cm3": 6.026, "youngs_modulus_gpa": 98.664, "mean_coordination": 4.733, "mean_bond_length_angstrom": 2.01, "formation_energy_ev_per_atom": -1.809, "static_dielectric_constant": 15.077, "refractive_index": 2.096, "bulk_modulus_gpa": 108.075, "shear_modulus_gpa": 36.601, "electronic_dielectric_constant": 4.179, "hse06_gap_between_levels_at_gamma_ev": 2.979, "failures": [], "structure_from_the_learned_potential": {"cubic_cell_side_angstrom": 10.862, "positions_angstrom": {"In": [[6.217, 6.637, 1.262], [2.957, 10.02, 9.124], [0.106, 1.502, 8.76], [4.805, 10.388, 4.412], [1.228, 5.485, 3.349], [6.462, 5.614, 7.077], [3.614, 4.413, 6.076], [1.367, 1.019, 2.831], [0.714, 3.221, 6.003], [6.446, 8.497, 8.888]], "O": [[9.397, 3.424, 0.242], [4.83, 3.456, 4.586], [2.975, 6.746, 10.515], [4.354, 8.609, 8.497], [0.251, 8.09, 0.034], [5.06, 8.388, 4.708], [3.982, 0.976, 9.333], [7.58, 3.497, 2.667], [0.892, 7.578, 2.849], [0.682, 1.132, 6.674], [5.851, 1.218, 3.577], [9.24, 0.386, 4.306], [2.59, 2.898, 7.133], [8.682, 7.378, 4.68], [2.854, 2.065, 1.816], [3.811, 7.652, 2.308], [6.995, 9.994, 5.068], [7.424, 4.603, 5.562], [4.365, 0.795, 6.115], [8.394, 4.765, 8.115], [7.242, 7.611, 7.119], [2.579, 10.508, 4.167], [5.278, 6.234, 8.788], [5.275, 4.86, 0.861], [9.741, 0.361, 10.23], [3.485, 3.802, 10.076], [6.037, 6.343, 3.304], [10.075, 6.085, 9.662], [7.523, 1.481, 6.018], [0.313, 8.635, 5.761], [10.511, 2.197, 2.272], [1.269, 2.38, 10.172], [5.862, 8.199, 0.043], [1.509, 5.13, 5.442], [9.715, 3.434, 5.191], [8.575, 8.423, 9.615], [5.554, 9.947, 2.339], [9.025, 2.033, 8.216], [6.573, 2.957, 10.017], [0.964, 10.365, 8.829], [2.657, 7.421, 4.862], [2.043, 7.847, 8.053], [0.318, 10.302, 1.976], [5.581, 1.395, 0.98], [2.881, 5.462, 7.888], [1.503, 4.869, 1.394], [3.409, 5.237, 3.374], [7.881, 0.474, 1.831], [9.01, 10.181, 6.823], [0.155, 4.126, 8.061], [8.232, 6.131, 0.666], [2.718, 9.568, 0.298], [1.914, 2.425, 4.38], [9.007, 8.413, 1.588], [6.685, 10.551, 8.937], [10.162, 6.376, 6.966], [5.293, 3.7, 7.451], [4.827, 6.043, 5.652], [9.955, 5.453, 3.139]], "Si": [[8.204, 0.071, 5.546], [6.28, 0.532, 2.168], [9.935, 5.356, 8.213]], "W": [[4.16, 6.896, 3.989], [9.398, 7.479, 10.831], [3.423, 6.923, 8.806]], "Zn": [[4.46, 9.15, 1.01], [0.273, 10.118, 6.907], [1.916, 7.942, 1.196], [5.821, 2.049, 5.403], [3.529, 3.062, 3.261], [3.173, 1.997, 10.826], [0.481, 3.382, 0.802], [8.355, 3.354, 9.514], [6.384, 4.498, 3.911], [1.995, 3.831, 8.852], [6.342, 3.241, 1.132], [9.095, 5.392, 4.938], [8.461, 0.174, 8.659], [9.798, 7.464, 3.117], [0.381, 10.106, 0.003], [3.321, 4.925, 0.833], [4.307, 1.998, 7.717], [9.121, 2.346, 3.662], [2.461, 1.025, 5.714], [5.234, 4.248, 9.437], [8.948, 4.575, 1.739], [6.921, 8.056, 5.078], [9.331, 10.236, 2.565], [1.464, 8.924, 4.175], [8.409, 3.103, 6.643], [9.251, 1.53, 0.829], [5.936, 1.067, 9.946], [1.213, 6.939, 6.392], [9.236, 8.089, 6.457]]}}, "structure_relaxed_by_dft": {"cubic_cell_side_angstrom": 10.841, "positions_angstrom": {"In": [[6.155, 6.721, 1.27], [2.932, 10.004, 9.059], [0.191, 1.38, 8.735], [4.787, 10.409, 4.452], [1.217, 5.4, 3.333], [6.445, 5.6, 7.041], [3.598, 4.38, 6.05], [1.361, 1.072, 2.955], [0.698, 3.273, 6.025], [6.393, 8.487, 8.846]], "O": [[9.403, 3.397, 0.258], [4.833, 3.475, 4.575], [2.951, 6.707, 10.459], [4.305, 8.596, 8.392], [0.241, 8.079, 0.04], [5.024, 8.395, 4.652], [4.01, 0.925, 9.345], [7.576, 3.494, 2.658], [0.891, 7.447, 2.759], [0.629, 1.193, 6.57], [5.876, 1.244, 3.603], [9.168, 0.433, 4.352], [2.587, 2.866, 7.144], [8.638, 7.351, 4.629], [2.835, 2.035, 1.844], [3.797, 7.62, 2.237], [6.957, 9.976, 5.102], [7.385, 4.576, 5.541], [4.379, 0.823, 6.148], [8.399, 4.711, 8.071], [7.205, 7.596, 7.079], [2.584, 10.54, 4.208], [5.295, 6.249, 8.76], [5.295, 4.891, 0.847], [9.922, 0.256, 10.336], [3.527, 3.734, 10.075], [6.026, 6.372, 3.302], [10.0, 6.119, 9.626], [7.483, 1.478, 6.122], [0.243, 8.634, 5.564], [10.5, 2.152, 2.29], [1.305, 2.324, 10.146], [5.746, 8.247, 0.014], [1.518, 5.165, 5.447], [9.68, 3.44, 5.212], [8.528, 8.476, 9.592], [5.496, 9.968, 2.345], [9.08, 1.935, 8.287], [6.589, 2.954, 9.99], [1.015, 10.285, 8.532], [2.601, 7.482, 4.762], [1.998, 7.715, 7.95], [0.36, 10.183, 2.327], [5.554, 1.43, 0.988], [2.972, 5.362, 7.906], [1.514, 4.839, 1.355], [3.398, 5.225, 3.349], [7.858, 0.474, 1.816], [9.0, 10.138, 6.834], [0.19, 4.175, 8.056], [8.185, 6.172, 0.675], [2.579, 9.577, 0.274], [1.941, 2.54, 4.399], [8.977, 8.445, 1.592], [6.729, 10.527, 8.942], [10.104, 6.384, 6.914], [5.309, 3.691, 7.419], [4.757, 6.063, 5.64], [9.937, 5.391, 3.137]], "Si": [[8.156, 0.081, 5.604], [6.256, 0.56, 2.179], [9.916, 5.377, 8.181]], "W": [[4.11, 6.904, 3.979], [9.354, 7.511, 10.806], [3.41, 6.896, 8.737]], "Zn": [[4.35, 9.199, 1.037], [0.288, 10.135, 6.676], [1.938, 7.687, 1.111], [5.836, 2.107, 5.434], [3.559, 3.07, 3.238], [3.212, 1.94, 0.004], [0.506, 3.324, 0.795], [8.387, 3.316, 9.495], [6.375, 4.521, 3.872], [2.007, 3.798, 8.875], [6.353, 3.261, 1.117], [9.053, 5.38, 4.933], [8.563, 0.037, 8.761], [9.782, 7.41, 3.082], [0.526, 10.053, 0.32], [3.344, 4.885, 0.828], [4.32, 2.007, 7.767], [9.072, 2.375, 3.665], [2.474, 1.079, 5.761], [5.255, 4.273, 9.433], [8.914, 4.597, 1.702], [6.88, 8.028, 5.009], [9.259, 10.209, 2.662], [1.361, 8.992, 3.929], [8.43, 3.064, 6.697], [9.251, 1.504, 0.825], [5.971, 1.062, 9.936], [1.157, 6.999, 6.262], [9.176, 8.096, 6.407]]}}, "run_times": ["r²SCAN response to a field in our DFT code, 3 runs (97 to 104 atoms): 27 to 41 s each on one H100."]}